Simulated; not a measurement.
{"formula": "NaGeS2", "space_group": "P2/m", "property": "electric field gradients and quadrupole couplings", "method": {"name": "r²SCAN", "program": "dft", "known_error": "In our tests on 74 crystals, 83 quadrupole couplings of various elements lay typically 10% from the measured ones, and within 25% four times in five, though small ones can be far off."}, "notes": ["The gradients are for atoms at rest. Vzz is the tensor's principal value of largest size. A coupling is the size of eQVzz/h, for the isotope's tabulated quadrupole moment Q (Stone, IAEA, INDC(NDS)-0833, 2021). A site's number counts its element's sites in the structure's order.", "The remaining notes are on the crystal's structure and ground state.", "The gap in r²SCAN is typically 20 to 30% too narrow, by our tests."], "caution": "Some of these results are doubtful; see the notes after them.", "values": {"sites": {"Na1": {"Vzz_1e21_V_per_m2": 1.41, "asymmetry": 0.57, "Vzz_axis": "at 90° to its shortest bond (to S)", "isotope": "23Na", "quadrupole_coupling_size_MHz": 3.55, "highest_NQR_line_MHz": 1.87}, "Na2": {"Vzz_1e21_V_per_m2": 1.06, "asymmetry": 0.87, "Vzz_axis": "towards a neighbouring S", "isotope": "23Na", "quadrupole_coupling_size_MHz": 2.67, "highest_NQR_line_MHz": 1.49}, "Ge": {"Vzz_1e21_V_per_m2": -10.5, "asymmetry": 0.44, "isotope": "73Ge", "quadrupole_coupling_size_MHz": 49.9, "highest_NQR_line_MHz": 8.18}, "S1": {"Vzz_1e21_V_per_m2": -15.3, "asymmetry": 0.72, "isotope": "33S", "quadrupole_coupling_size_MHz": 25.7, "highest_NQR_line_MHz": 13.9}, "S2": {"Vzz_1e21_V_per_m2": 17.0, "asymmetry": 0.3, "isotope": "33S", "quadrupole_coupling_size_MHz": 28.5, "highest_NQR_line_MHz": 14.5}}}, "structure": {"cell": {"a": 6.79, "b": 3.621, "c": 8.381, "beta": 111.91}, "sites": [["Na", "1a", 0, 0, 0], ["Na", "1g", 0.5, 0, 0.5], ["Ge", "2n", 0.0462, 0.5, 0.6549], ["S", "2m", 0.2689, 0, 0.7606], ["S", "2n", 0.2183, 0.5, 0.2632]], "relaxed_in": "r²SCAN", "starting_structure": "a calculated one from the Alexandria database"}, "ground_state": {"method": "r²SCAN", "program": "dft", "energy_above_hull_meV_per_atom": 15, "magnetic_order": "none"}, "notes_on_the_results": {"notes": ["Where the asymmetry is near 1, Vzz's sign and axis say little.", "The remaining notes are on the crystal's structure and ground state.", "Another structure of this formula, one built by analogy with a form of LiGeSe₂, in space group P-1, lies 13 meV per atom below the crystal."]}, "run_times": {"this_property": ["r²SCAN single point with electric field gradients (8 atoms, 200 k-points): 19 s on 4 vCPUs (Intel Xeon)."]}}